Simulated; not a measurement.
{"molecule": "RuMe3", "what": "How trimethylruthenium ionises, takes up an electron and breaks into ions, in the gas", "formula": "C3H9Ru", "ligands": {"Me": "methyl"}, "about": "Each species is calculated as one molecule in vacuum, in its lowest form found. Molecules are chosen to fill series, and some have never been made.", "series": ["The ions of MMe3, in the gas", "The ions of RuX3, in the gas", "The ions of RuMeₙ, in the gas", "The ions of RuMe₃₋ₙFₙ, in the gas", "The ions of RuMe₃₋ₙClₙ, in the gas", "Ions by the loss of Me from MMe3, in the gas", "Ions by the loss of X from RuX3, in the gas", "Ions by the loss of Me from RuMeₙ, in the gas"], "method": {"program": "PySCF 2.15.1, with density fitting. Our own code converges most of its orbitals, by direct minimisation, moves the atoms, and does some of its sums in a faster order.", "structures": "Relaxed in ωB97X-D3(BJ) and def2-TZVP (def2-SVP on C and H past 12 atoms), with core potentials beyond Kr, and with diffuse s and p functions for an anion. Differences of its forces gave the harmonic vibrations. Hirshfeld's charges and spins rest on spherical, spin-restricted Hartree–Fock atoms in their ground configurations, with fractional fillings.", "search": "A neutral's shapes, conformers and spins were searched with the learned potential OrbMol-v2, and then with DFT. Each ion was relaxed in its likely spins, first in def2-SVP, from the neutral's structure, from forms that the potential proposed and, with up to 8 atoms, from stretched and bent ones. It's the lowest form that any start reached, even if its bonds changed. Other isomers weren't searched for, and may lie lower.", "energies": "Differences of single points on those structures, with all electrons and scalar relativity (X2C), in x2c-TZVPPall with diffuse s, p and d functions (on H, x2c-TZVPall with a diffuse s). Each electronic state is the lowest found in ωB97X-D3(BJ), and the other methods start from it. Open shells are unrestricted, and so is a singlet where that was found to lower it. The main method is ωB97M-V, whose VV10 term is added after convergence, and B2GP-PLYP is a double hybrid. Each species has the spin that is lowest in ωB97M-V, unless all three other functionals put another lower. PBE0, and r²SCAN more so, tend to spread a hole or an extra electron too widely, which makes such ions too stable. An anion counts only if it holds its electron, in ωB97M-V and at its own structure, since the energy of one that doesn't depends on the basis.", "CCSD(T)": "On BHandHLYP's determinant of the same state, in x2c-QZVPPall with diffuse s to f functions (on H, x2c-TZVPPall with diffuse s and p). The empty orbitals are cut to the natural ones with fillings over about 10⁻⁴, and MP2 adds the rest. The valence is correlated, with the outer core of groups 1 to 12 and the filled d shell of groups 13 and 14. It isn't extrapolated to a complete basis.", "shared_terms": "Every method's value includes the same spin–orbit shift, from two-component X2C with Boettger's screening, in a split-valence basis, with 30% exact and 70% non-collinear Slater exchange, whose spin part is scaled where a transition metal's spin would otherwise change. In tests that scaling itself lowered a state by up to 0.14 eV (2% of an ionisation energy), and which states had it isn't recorded. The shift can also miss much of a degenerate level's lowering, which matters most in small radicals of heavy metals. Adiabatic values and thresholds are for 0 K, with the same unscaled zero-point energies. Vertical ones have none. An affinity is positive where the anion lies below the neutral.", "neutrals_whose_search_was_refined_in_PBE0-D3(BJ)_in_dft": ["CH3"]}, "checks_against_measurements": ["On 24 measured vertical ionisation energies of transition metals' compounds (d⁰ and d¹⁰ halides and oxides, metallocenes and two carbonyls), ωB97M-V is off by a mean of 0.22 eV (2.3%), which passes the limit of 5% that was set beforehand, as do its trends. It had no case like this one, so this counts as unchecked.", "On 23 measured adiabatic ionisation energies of transition metals' compounds (small oxides, carbonyls, Cp compounds and three monofluorides), ωB97M-V is off by a mean of 0.22 eV (2.9%), which passes the limit of 5% that was set beforehand, as do its trends. It had no case like this one, so this counts as unchecked.", "On 36 measured adiabatic electron affinities of transition metals' compounds (mostly oxides and carbonyls, with only two halides), ωB97M-V is off by a mean of 0.20 eV (9.8%), which passes the limit of 12% that was set beforehand, as do its trends. It had no case like this one, so this counts as unchecked.", "On 14 measured vertical detachment energies (two thirds of them of metal halides' closed-shell anions), ωB97M-V is off by a mean of 0.13 eV (2.7%), but that is too few to judge. It gave no value for 1 more. Its mean signed error is -2.0%, and its largest is 0.22 eV. Its differences between related molecules are 17% off, and 5 of the 5 that are clearly not zero have the right sign. The other methods' mean errors are PBE0-D3(BJ) 11.1% on 14, r²SCAN-D4 15.0% on 14, B2GP-PLYP-D3(BJ) 5.4% on 14, CCSD(T) 1.2% on 14.", "On 16 measured thresholds of dissociative ionisation (of halomethanes, three hydrides and three carbonyls), ωB97M-V is off by a mean of 0.25 eV (2.1%), which passes the limit of 3% that was set beforehand, as do its trends. It had no case like this one, so this counts as unchecked.", "Vertical affinities and the other thresholds have no check of their own."], "check_of_the_search": "120 of these molecules, of up to 25 atoms, were drawn at random and calculated again from other starts, with twice the search. Of 63 main-group ones, 59 kept their ionisation energies and adiabatic affinity within 0.05 eV (about 0.5% of an ionisation energy), and in 1 a value changed by over 0.2 eV or only one search found the ion. Of 57 with a transition metal, 54 kept their ionisation energies and adiabatic affinity within 0.05 eV (about 0.5% of an ionisation energy), and in none a value changed by over 0.2 eV or only one search found the ion.", "check_in_a_second_code": "Psi4 1.11 repeated ωB97M-V's single points for 56 small molecules drawn at random, from its own first guess and with no search for the electronic state. Of 99 adiabatic ionisation energies and affinities, 88 agree within 0.02 eV (about 0.2% of an ionisation energy, or 1% of an affinity), and 9 differ by over 0.1 eV. In 8 of those Psi4's total energies are the higher, as they would be if it stopped in a higher state. The median difference is 0.3 meV. ", "doubts": ["Some of these results are doubtful; see the notes after them."], "ionisation": {"vertical_ionisation_energy": {"eV": {"ωB97M-V": 7.55, "PBE0-D3(BJ)": 7.37, "r²SCAN-D4": 7.29, "B2GP-PLYP-D3(BJ)": 7.48, "CCSD(T)": 7.49}, "agreement": "They agree on its sign, and span 0.26 eV (3% of ωB97M-V's).", "of_which_eV": {"spin–orbit": 0.01}}, "adiabatic_ionisation_energy": {"eV": {"ωB97M-V": 7.41, "PBE0-D3(BJ)": 7.27, "r²SCAN-D4": 7.19, "B2GP-PLYP-D3(BJ)": 7.32, "CCSD(T)": 7.37}, "agreement": "They agree on its sign, and span 0.22 eV (3% of ωB97M-V's).", "of_which_eV": {"zero-point": -0.01, "spin–orbit": 0.0}}, "the_ion's_relaxation_from_the_neutral's_structure_in_ωB97M-V_eV": -0.12, "the_orbital_that_is_emptied_in_ωB97M-V": {"percent_on": {"Ru 4d": 91, "H 1s": 7}, "rms_radius_Å": 1.3, "without_that_electron_it_is_a": "triplet"}}, "attachment": {"vertical_electron_affinity": {"eV": {"ωB97M-V": 0.75, "PBE0-D3(BJ)": 0.66, "r²SCAN-D4": 0.72, "B2GP-PLYP-D3(BJ)": 0.83, "CCSD(T)": 0.92}, "agreement": "They agree on its sign, and span 0.26 eV (35% of ωB97M-V's).", "of_which_eV": {"spin–orbit": -0.01}}, "adiabatic_electron_affinity": {"eV": {"ωB97M-V": 0.88, "PBE0-D3(BJ)": 0.76, "r²SCAN-D4": 0.81, "B2GP-PLYP-D3(BJ)": 0.9, "CCSD(T)": 1.02}, "agreement": "They agree on its sign, and span 0.26 eV (30% of ωB97M-V's).", "of_which_eV": {"zero-point": 0.09, "spin–orbit": -0.01}}, "anion's_vertical_detachment_energy": {"eV": {"ωB97M-V": 0.85, "PBE0-D3(BJ)": 0.74, "r²SCAN-D4": 0.8, "B2GP-PLYP-D3(BJ)": 0.89, "CCSD(T)": 1.0}, "agreement": "They agree on its sign, and span 0.26 eV (31% of ωB97M-V's).", "of_which_eV": {"spin–orbit": -0.01}}, "the_ion's_relaxation_from_the_neutral's_structure_in_ωB97M-V_eV": -0.04, "the_extra_electron's_orbital_in_the_relaxed_anion_in_ωB97M-V": {"percent_on": {"Ru 4d": 80, "Ru 5s": 14}, "rms_radius_Å": 1.5, "without_that_electron_it_is_a": "doublet"}}, "breaking": {"a_threshold_is": "The least energy that an electron has to bring, for two parts at rest in their lowest forms. An ion can appear later than that, since no barrier or rate of breaking is calculated, and attachment happens only at the molecule's resonances, which aren't calculated either. A negative threshold means that the step gives out energy. To break a bond into neutrals or an ion pair, an electron usually has to excite the molecule first, which can take several eV more than the energy given. Only the breaks that are listed were calculated, and another, such as one within a ligand or the loss of H2 or HX, may need less.", "breaks": [{"parts": [{"species": "RuMe2", "name": "dimethylruthenium", "spins": {"RuMe2": "triplet", "RuMe2⁺": "quartet", "RuMe2⁻": "quartet"}, "in_ωB97M-V_eV": {"adiabatic ionisation energy": 7.39, "adiabatic electron affinity": 1.04}}, {"species": "CH3", "name": "methyl radical", "spins": {"CH3": "doublet", "CH3⁺": "singlet", "CH3⁻": "singlet"}, "in_ωB97M-V_eV": {"adiabatic ionisation energy": 9.74, "adiabatic electron affinity": 0.05}}], "thresholds": [{"bond dissociation energy at 0 K": "RuMe3 → RuMe2 + CH3", "eV": {"ωB97M-V": 2.4, "PBE0-D3(BJ)": 2.41, "r²SCAN-D4": 2.43, "B2GP-PLYP-D3(BJ)": 2.47, "CCSD(T)": 2.49}, "agreement": "They agree on its sign, and span 0.09 eV (4% of ωB97M-V's).", "of_which_eV": {"zero-point": -0.19, "spin–orbit": -0.01}}, {"dissociative ionisation": "e⁻ + RuMe3 → RuMe2⁺ + CH3 + 2 e⁻", "eV": {"ωB97M-V": 9.79, "PBE0-D3(BJ)": 9.67, "r²SCAN-D4": 9.62, "B2GP-PLYP-D3(BJ)": 9.77, "CCSD(T)": 9.8}, "agreement": "They agree on its sign, and span 0.18 eV (2% of ωB97M-V's).", "of_which_eV": {"zero-point": -0.18, "spin–orbit": 0.0}, "dissociation_energy_of_RuMe3⁺_into_these_in_ωB97M-V_eV": 2.38}, {"dissociative ionisation": "e⁻ + RuMe3 → RuMe2 + CH3⁺ + 2 e⁻", "eV": {"ωB97M-V": 12.14, "PBE0-D3(BJ)": 12.4, "r²SCAN-D4": 12.59, "B2GP-PLYP-D3(BJ)": 12.24, "CCSD(T)": 12.3}, "agreement": "They agree on its sign, and span 0.45 eV (4% of ωB97M-V's).", "of_which_eV": {"zero-point": -0.14, "spin–orbit": -0.01}, "dissociation_energy_of_RuMe3⁺_into_these_in_ωB97M-V_eV": 4.73}, {"dissociative attachment": "e⁻ + RuMe3 → RuMe2⁻ + CH3", "eV": {"ωB97M-V": 1.36, "PBE0-D3(BJ)": 1.6, "r²SCAN-D4": 1.69, "B2GP-PLYP-D3(BJ)": 1.5, "CCSD(T)": 1.36}, "agreement": "They agree on its sign, and span 0.33 eV (24% of ωB97M-V's).", "of_which_eV": {"zero-point": -0.29, "spin–orbit": -0.02}, "dissociation_energy_of_RuMe3⁻_into_these_in_ωB97M-V_eV": 2.25}, {"dissociative attachment": "e⁻ + RuMe3 → RuMe2 + CH3⁻", "eV": {"ωB97M-V": 2.35, "PBE0-D3(BJ)": 2.48, "r²SCAN-D4": 2.56, "B2GP-PLYP-D3(BJ)": 2.52, "CCSD(T)": 2.44}, "agreement": "They agree on its sign, and span 0.21 eV (9% of ωB97M-V's).", "of_which_eV": {"zero-point": -0.22, "spin–orbit": -0.01}, "dissociation_energy_of_RuMe3⁻_into_these_in_ωB97M-V_eV": 3.23}, {"ion pair": "e⁻ + RuMe3 → RuMe2⁺ + CH3⁻ + e⁻", "eV": {"ωB97M-V": 9.74, "PBE0-D3(BJ)": 9.74, "r²SCAN-D4": 9.75, "B2GP-PLYP-D3(BJ)": 9.82, "CCSD(T)": 9.75}, "agreement": "They agree on its sign, and span 0.08 eV (1% of ωB97M-V's).", "of_which_eV": {"zero-point": -0.21, "spin–orbit": 0.0}}]}], "notes": ["In ωB97M-V the lowest dissociative ionisation here is e⁻ + RuMe3 → RuMe2⁺ + CH3 + 2 e⁻, at 9.79 eV. It's the lowest in the other methods too.", "In ωB97M-V the lowest dissociative attachment here is e⁻ + RuMe3 → RuMe2⁻ + CH3, at 1.36 eV. It's the lowest in the other methods too."]}, "structures": [{"species": "RuMe3", "spin": "doublet", "⟨S²⟩_in_ωB97M-V": 0.75, "spins_relaxed": ["doublet", "quartet", "sextet"], "starts_relaxed": {"by the learned potential": 30, "by DFT": 3}, "in_ωB97X-D3(BJ)": {"parts": [{"part": "Ru", "count": 1, "Hirshfeld_charge_e": 0.44, "Hirshfeld_spin": 0.98}, {"part": "Me", "count": 3, "distances_Å": {"Ru–C": 1.993}, "Hirshfeld_charge_e": -0.15, "Hirshfeld_spin": 0.01}], "angles_degrees": {"C–Ru–C": [108]}, "zero_point_energy_eV": 2.905, "atoms_Å": "Ru 0.000 0.000 0.000; C 0.114 -1.335 1.475; H -0.012 -2.366 1.099; H 1.100 -1.255 1.973; H -0.674 -1.130 2.226; C 1.412 -0.441 -1.335; H 2.410 -0.355 -0.862; H 1.363 0.273 -2.180; H 1.293 -1.466 -1.728; C -1.772 -0.214 -0.887; H -2.580 0.002 -0.161; H -1.855 0.503 -1.727; H -1.909 -1.238 -1.279"}}, {"species": "RuMe3⁺", "spin": "triplet", "⟨S²⟩_in_ωB97M-V": 2.02, "spins_relaxed": ["singlet", "triplet", "quintet"], "electronic_energies_of_other_low_spins_over_this_one_eV": {"singlet": {"ωB97M-V": 0.36, "PBE0-D3(BJ)": 0.37, "r²SCAN-D4": 0.33, "B2GP-PLYP-D3(BJ)": 0.38, "note": "This is a mixture of spins (⟨S²⟩ is 0.82 in ωB97M-V), so the pure singlet's gap may differ much. It's probably about twice as large."}}, "starts_relaxed": {"by the learned potential": 36, "by DFT": 5}, "in_ωB97X-D3(BJ)": {"parts": [{"part": "Ru", "count": 1, "Hirshfeld_charge_e": 0.77, "Hirshfeld_spin": 1.86}, {"part": "Me", "count": 1, "distances_Å": {"Ru–C": 1.993}, "Hirshfeld_charge_e": 0.06, "Hirshfeld_spin": 0.01}, {"part": "Me", "count": 2, "distances_Å": {"Ru–C": 1.976}, "Hirshfeld_charge_e": 0.09, "Hirshfeld_spin": 0.06}], "angles_degrees": {"C–Ru–C": [98, 100, 105]}, "zero_point_energy_eV": 2.898, "atoms_Å": "Ru 0.000 0.000 0.000; C 0.081 -1.398 1.418; H -0.059 -2.422 1.044; H 1.077 -1.279 1.883; H -0.696 -1.133 2.158; C 1.369 -0.699 -1.241; H 2.289 -0.946 -0.685; H 1.539 0.142 -1.942; H 0.989 -1.581 -1.779; C -1.737 -0.497 -0.799; H -2.498 -0.606 -0.008; H -1.965 0.366 -1.457; H -1.647 -1.423 -1.387"}}, {"species": "RuMe3⁻", "spin": "singlet", "spins_relaxed": ["singlet", "triplet", "quintet"], "electronic_energies_of_other_low_spins_over_this_one_eV": {"triplet": {"ωB97M-V": 0.37, "PBE0-D3(BJ)": 0.42, "r²SCAN-D4": 0.56, "B2GP-PLYP-D3(BJ)": 0.59}}, "starts_relaxed": {"by the learned potential": 48, "by DFT": 6}, "in_ωB97X-D3(BJ)": {"parts": [{"part": "Ru", "count": 1, "Hirshfeld_charge_e": 0.04}, {"part": "Me", "count": 3, "distances_Å": {"Ru–C": 2.017}, "Hirshfeld_charge_e": -0.35}], "angles_degrees": {"C–Ru–C": [107]}, "zero_point_energy_eV": 2.811, "atoms_Å": "Ru 0.000 0.000 0.000; C 0.108 -1.384 1.464; H -0.011 -2.433 1.124; H 1.091 -1.316 1.989; H -0.675 -1.195 2.236; C 1.411 -0.478 -1.361; H 2.429 -0.388 -0.912; H 1.381 0.238 -2.218; H 1.325 -1.500 -1.783; C -1.788 -0.243 -0.903; H -2.617 -0.023 -0.188; H -1.899 0.481 -1.745; H -1.968 -1.257 -1.315"}}], "notes_on_the_results": {"doubts": ["The methods disagree on the spin of RuMe2⁻: the doublet is lower in r²SCAN-D4, by up to 0.07 eV. The relaxed RuMe2⁻ is taken as the quartet in every method."]}, "run_times": ["search over shapes, conformers and spins, with the learned potential OrbMol-v2, 2 runs (9 to 13 atoms): 38 s each on 4 vCPUs (AMD EPYC).", "ωB97X-D3(BJ) relaxations of a neutral species, with its vibrations, and its single points in four functionals and with spin–orbit coupling, and its ions at that structure, its Hartree–Fock orbitals and its dipole in small fields, in PySCF, 3 runs (4 to 13 atoms): 35 to 1,043 s each on 4 vCPUs (AMD EPYC, Intel Xeon).", "CCSD(T) in a quadruple-zeta basis, in PySCF, 6 runs (13 atoms): 309 to 3,169 s each on 16 vCPUs (AMD EPYC, Intel Xeon).", "search over the ions' shapes, conformers and spins, with the learned potential OrbMol-v2, 3 runs (4 to 13 atoms): 24 to 72 s each on 4 vCPUs (AMD EPYC).", "ωB97X-D3(BJ) relaxations of a cation, with its vibrations, and its single points in four functionals and with spin–orbit coupling, in PySCF, 3 runs (4 to 13 atoms): 17 to 907 s each on 4 vCPUs (AMD EPYC).", "ωB97X-D3(BJ) relaxations of an anion, with its vibrations, and its single points in four functionals and with spin–orbit coupling, in PySCF, 3 runs (4 to 13 atoms): 29 to 1,001 s each on 4 vCPUs (AMD EPYC).", "CCSD(T) in a quadruple-zeta basis, in PySCF, 6 runs (9 atoms): 326 to 563 s each on 8 vCPUs (AMD EPYC).", "CCSD(T) in a quadruple-zeta basis, in PySCF, 3 runs (4 atoms): 9 to 14 s each on 4 vCPUs (AMD EPYC)."]}